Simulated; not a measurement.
{"formula": "Hf2ZrPd9", "space_group": "P4/mmm", "property": "electric field gradients and quadrupole couplings", "method": {"name": "r²SCAN", "program": "dft", "known_error": "In our tests on 74 crystals, 83 quadrupole couplings of various elements lay typically 10% from the measured ones, and within 25% four times in five, though small ones can be far off."}, "notes": ["Spin–orbit coupling is left out, which can move the gradients at and beside Hf. In our tests it moved some heavy elements' by next to nothing, and Bi's in Bi₂Se₃ by over half."], "caution": "Some of these results are doubtful; see the notes after them.", "structure": {"cell": {"a": 3.986, "c": 11.963}, "sites": [["Hf", "2g", 0, 0, 0.3335], ["Zr", "1a", 0, 0, 0], ["Pd", "1c", 0.5, 0.5, 0], ["Pd", "2e", 0, 0.5, 0.5], ["Pd", "2h", 0.5, 0.5, 0.3339], ["Pd", "4i", 0, 0.5, 0.1678]], "relaxed_in": "r²SCAN", "starting_structure": "a calculated one from the Alexandria database"}, "values": {"sites": null}, "ground_state": {"method": "r²SCAN", "program": "dft", "energy_above_hull_meV_per_atom": 20, "magnetic_order": "none"}, "notes_on_the_results": {"notes": ["The gradients are for atoms at rest. Vzz is the tensor's principal value of largest size, in 10²¹ V/m², and η its asymmetry. C_Q is the size of eQVzz/h, for ¹⁷⁷Hf, which has spin 7/2 and Q = +3370 mb (Stone, IAEA, INDC(NDS)-0833, 2021). A site's number counts its element's sites in the structure's order. None is given as a value, since a gradient at Hf didn't settle.", "The gradient at Hf didn't settle, since its Vzz of about −0.05 changes by 0.17 on a coarser mesh of k-points.", "Vzz at other sites: Zr +0.38, Pd1 −8.88, Pd2 −9.05, Pd3 −8.86, Pd4 −9.01.", "At another element's site that isn't called unsure, a coarser mesh of k-points may change the gradient by up to a quarter, or by 0.04 × 10²¹ V/m² where it is small."]}, "run_times": {"this_property": ["r²SCAN single point with electric field gradients (12 atoms, 968 k-points): 15 s on 16 vCPUs (AMD EPYC).", "r²SCAN single point with electric field gradients (12 atoms, 486 k-points): 32 s on 4 vCPUs (AMD EPYC).", "Together these used 6.1 vCPU-minutes."]}}